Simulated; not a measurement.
{"formula": "Ba4Mn3O10", "space_group": "Cmce", "property": "surface energy and band edges", "of": {"face": "(0 1 0)", "termination": "BaO, with Mn at 1.77 Å beneath it as cut"}, "method": {"name": "r²SCAN+U (U = 1.7 eV on Mn) on a slab, with HSE06 for the band edges that are marked so", "program": "dft", "known_error": "Magnets with a gap are untested, and on ten faces of other crystals ionisation energies were on average 0.8 eV too low in r²SCAN and 0.4 eV off in HSE06, and up to 1.7 and 1.1 too low. No slab in those tests had a U."}, "notes": ["The slab was started in the crystal's magnetic order, and no other was tried at the face.", "The band edges are the crystal's own, and leave out the face's states in the gap.", "The moments are sizes, for each element's outermost atoms, however deep those lie. Each is within a sphere whose radius is about 0.4 of its atom's shortest bond, so a change in that bond at the face changes the value by that alone.", "The cut isn't flat, but goes round some atoms.", "The cut breaks 27.5 Ba–O (2.63 to 3.30 Å) bonds per nm², for the two new faces together.", "With a U, the d or f electrons at a face may have several states, and no other was sought.", "The slab is bare and stoichiometric. A learned potential (PET-OMat) chose its cut and starting positions, from which r²SCAN+U relaxed it, with its middle held. A reconstruction may have been missed.", "The remaining notes are on the crystal's structure and ground state.", "In our tests on oxides, the gap in r²SCAN with a U missed measured ones by 0.5 eV on average, and was about as often too wide as too narrow.", "r²SCAN+U can choose the wrong magnetic order, or give one to a crystal that really has none."], "caution": "The crystal's structure or ground state is in some doubt; see the notes after the results.", "structure": {"cell": {"a": 5.692, "b": 13.131, "c": 12.782}, "sites": [["Ba", "8f", 0, 0.0385, 0.3587], ["Ba", "8f", 0, 0.2442, 0.111], ["Mn", "4a", 0, 0, 0], ["Mn", "8f", 0, 0.1239, 0.8472], ["O", "8e", 0.25, 0.383, 0.25], ["O", "8f", 0, 0.0331, 0.1447], ["O", "8f", 0, 0.2384, 0.3535], ["O", "16g", 0.2193, 0.1027, 0.9619]], "relaxed_in": "r²SCAN+U (U = 1.7 eV on Mn)", "starting_structure": "a calculated one from the Materials Project", "slab": {"atoms": 102, "thickness_A": 19.7, "surface_cell": {"a": 5.69, "b": 12.78, "gamma": 90.0}}}, "values": {"surface_energy_J_per_m2": 0.71, "ionisation_energy_eV": 3.87, "electron_affinity_eV": 1.42, "ionisation_energy_hse06_eV": 4.62, "electron_affinity_hse06_eV": 0.97, "gap_at_face_eV": 2.34, "filled_surface_states_above_valence_top_eV": 0.11, "tensile_surface_stress_averaged_over_directions_N_per_m": 0.9, "outer_atoms_move_out_from_slab_middle_A": {"Ba": -0.1, "O": -0.03}, "moment_within_spheres_of_topmost_atoms_μB": {"Mn": 2.46}, "their_moment_within_spheres_in_the_crystal_μB": {"Mn": 2.46}}, "ground_state": {"method": "r²SCAN+U", "program": "dft", "energy_above_hull_meV_per_atom": 0, "magnetic_order": "antiferromagnetic"}, "notes_on_the_results": {"notes": ["The remaining notes are on the crystal's structure and ground state.", "In rougher runs, whose k-points may differ, another magnetic order lies only 2.0 meV per Mn above the one that is given, and has a gap in r²SCAN+U that is about 0.3 eV narrower."]}, "run_times": {"this_property": ["The learned potential PET-OMat, first guess at the structure, which DFT may not use (34 atoms): 8 s on 4 vCPUs (Intel Xeon).", "The learned potential PET-OMat, screening and relaxations of candidate slabs, 4 runs: from 1.7 min (at most 96 atoms, 1 face) to 7.4 min (at most 200 atoms, 10 faces) on 16 vCPUs, summing to 14 min.", "r²SCAN+U relaxation in a fixed cell, 7 runs (spin-polarised, cell with vacuum): from 50 s (34 atoms, 9 k-points, 6 steps) to 16 min (102 atoms, 21 k-points, 7 steps) on 16 vCPUs (AMD EPYC), summing to 32 min.", "r²SCAN+U single point, 15 runs (spin-polarised): from 18 s (34 atoms, 24 k-points) to 18 min (102 atoms, 40 k-points, cell with vacuum) on 16 vCPUs, summing to 65 min.", "r²SCAN+U single point with band energies, 4 runs (spin-polarised): from 16 s (34 atoms, 24 k-points, bands at 1 k-point) to 22 min (102 atoms, 40 k-points, bands at 18 k-points, cell with vacuum) on 16 vCPUs (AMD EPYC), summing to 30 min.", "HSE06 single point with band energies (34 atoms, 24 k-points, bands at 1 k-point, spin-polarised): 72 s on 32 vCPUs (AMD EPYC).", "HSE06 single point, 2 runs (spin-polarised, cell with vacuum): 2.1 min (34 atoms, 6 k-points) and 3.8 min (68 atoms, 3 k-points) on 16 vCPUs (AMD EPYC).", "Together these used 40 vCPU-hours.", "These runs were for 4 cuts of its faces together."]}}